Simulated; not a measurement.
{"material": "amorphous SiO₂/largely crystalline HfO₂ with an oxide layer of 75% Ti and 25% Mg", "family": "dipole layers between amorphous silica and largely crystalline hafnia", "design": {"dopant": "Mg", "codopant": "Ti", "share": 75}, "added_cations_1e14_per_cm2": {"Mg": 1.81, "Ti": 5.44}, "method": "Learned potentials made this structure. NEP89 quenched the two films, and PET-MAD relaxed them, and then, with every mass set to 25 u, melted the middle of the stack at 5000 K, held it at 3200 K for 4.5 ps, cooled it to 1400 K in 9 ps and then to 100 K, and relaxed it. r²SCAN at 500 eV (PAW, Γ point, dipole correction) then relaxed it for up to 12 steps, towards 0.12 eV/Å. Atoms tagged 0 stayed where the potentials put them, and those tagged 2 moved as one body. The undoped stacks' and crystalline oxides' values were calculated beforehand in the DFT code, with the same PAW files. A threshold shift is the vacuum step of a blank, which is the same stack with a layer of HfO₂, less this stack's.", "check_against_measurements": "This method missed its check: for six elements, differences between mean shifts were 0.32 V off, where 0.25 was allowed and predicting no change gives 0.44. That supports a large change's direction, and not its size. The other quantities are unchecked. Measured with Ti alone, in other stacks: about +0.25 V for 1 nm of its oxide (Maeng et al., Applied Physics Letters 96, 082905, 2010).", "limits": "There is no silicon channel, gate metal or fixed charge, and the layer was put at the interface by hand. The potentials have no explicit long-range electrostatics. PET-MAD's energies favour large dipoles more than r²SCAN's do, so it probably exaggerates differences between layers. The slab's free faces can set its gap. The melt's height is fixed by an assumed volume for each oxide, which the added thickness mostly repeats.", "note": "This is one small glass. Its step scatters from glass to glass by 0.6 to 1.2 V, depending on the layer, so only the mean of many is a prediction. A state's shares are as the DFT code divides it among the atoms, and another division would give other shares.", "zero_of_the_shifts": "The blank only adds HfO₂ to HfO₂, which should shift nothing, yet its vacuum step lies 0.26 ± 0.05 V from that of the stack with no layer, for an unknown cause. So the zero of these shifts is unsure by about that much, and those from the blank were mostly more negative than the measured ones. This layer's mean shift is negative from the blank and positive from the stack with no layer, so the calculation doesn't show which way it moves a threshold.", "threshold_shift_of_all_cells_V": {"mean": -0.209, "standard_error": 0.064, "cells": 125, "mean_from_the_stack_with_no_layer": 0.057}, "r2SCAN": {"vacuum_step_hafnia_less_silica_eV": -1.346, "slab_gap_eV": 2.937, "highest_filled_state_shares": {"O": 0.94, "Si": 0.04, "Hf": 0.0, "Mg": 0.01, "Ti": 0.0}, "lowest_empty_state_shares": {"O": 0.21, "Si": 0.01, "Hf": 0.01, "Mg": 0.0, "Ti": 0.77}, "threshold_shift_V": -0.329, "largest_force_left_eV_per_angstrom": 0.115, "dopants": {"Mg": {"effective_coordination_number": 4.52, "oxygen_bond_angstrom": 2.043, "share_of_its_oxygens_on_Si": 0.7, "share_of_its_oxygens_on_Hf": 0.3}, "Ti": {"effective_coordination_number": 4.32, "oxygen_bond_angstrom": 1.875, "share_of_its_oxygens_on_Si": 0.54, "share_of_its_oxygens_on_Hf": 0.5}}, "Si_O_Si_bridges": 39, "oxygens_on_one_Si": 18, "O_O_bonds": 0}, "structure_from_the_learned_potentials": {"cell_angstrom": [10.5, 10.5, 29.0], "elements": "O O O Si O O O Si Si Si O O O O Si O O O O O O O O O O Si Si O O O Si Si O Si O O Si O O O Si Si Si O Si O O Si O O O O O O O O Si O Si O O Si Si O Si O Si Si O Si O O O Hf O O Hf O O Hf O O O Hf O O Hf Hf Hf O O Hf Hf O O O Hf Hf O O O O O O O Hf O Hf Hf Hf O O O O O O O Hf O O Hf O O Hf O Hf O O O Hf Hf O Hf O O O O O O O O Hf Hf O Mg O O O Mg Ti O Ti O O O O O Ti O O Ti Ti O Ti O O", "tags": "1001110110101101100000101001101011100010000010100111001000101100001101112212211111121222211122112122221221111212122211112211211111112121122221211111111111111111111111", "positions_angstrom": [[7.461, 6.924, 17.582], [8.244, 7.063, 5.302], [1.873, 1.411, 7.121], [2.201, 4.398, 10.928], [2.168, 4.511, 12.544], [2.17, 5.905, 10.248], [1.326, 9.439, 7.39], [7.967, 5.88, 11.205], [10.107, 2.939, 9.693], [7.905, 9.722, 8.597], [6.985, 1.947, 12.256], [9.821, 8.393, 6.58], [6.94, 9.717, 9.838], [2.607, 9.159, 12.352], [4.308, 3.884, 6.51], [0.741, 0.398, 11.77], [6.088, 2.932, 9.916], [9.495, 9.501, 8.927], [7.973, 9.884, 5.386], [5.726, 4.216, 5.787], [7.394, 2.097, 5.654], [3.8, 10.243, 7.615], [1.343, 0.899, 14.306], [7.485, 3.846, 7.703], [7.585, 5.922, 9.607], [7.238, 3.66, 6.09], [0.405, 1.994, 6.87], [1.05, 3.302, 10.413], [7.478, 4.366, 11.609], [1.698, 5.361, 7.857], [4.788, 6.793, 14.444], [2.68, 9.256, 8.238], [3.705, 3.85, 10.634], [1.42, 9.495, 11.285], [8.789, 2.299, 10.462], [7.784, 0.582, 7.716], [1.443, 4.853, 6.326], [3.001, 4.612, 5.816], [9.444, 1.588, 13.326], [8.394, 4.509, 5.312], [8.338, 4.94, 8.561], [3.43, 1.327, 7.51], [1.965, 6.646, 8.796], [0.536, 7.417, 8.853], [6.85, 0.438, 12.891], [4.382, 4.26, 8.114], [9.548, 4.425, 9.472], [0.031, 8.687, 7.983], [7.431, 8.528, 7.558], [2.175, 9.553, 9.819], [3.234, 3.015, 14.592], [4.357, 5.329, 13.9], [0.649, 3.451, 6.233], [0.347, 5.81, 5.523], [7.823, 9.711, 12.477], [4.195, 2.248, 6.423], [9.213, 5.822, 5.838], [9.158, 5.789, 7.465], [7.334, 2.871, 10.963], [9.852, 1.128, 5.99], [3.561, 7.392, 15.296], [0.174, 0.541, 13.316], [8.248, 0.815, 6.162], [3.086, 7.684, 8.177], [8.273, 8.459, 6.143], [10.147, 2.132, 8.266], [2.944, 4.466, 13.98], [4.559, 3.255, 9.412], [3.798, 1.894, 8.983], [6.548, 7.898, 16.657], [0.152, 8.446, 11.506], [10.013, 9.606, 13.83], [9.224, 1.064, 21.422], [5.3, 9.901, 22.123], [2.846, 3.472, 18.947], [4.027, 2.758, 23.321], [5.5, 6.221, 21.811], [9.631, 7.935, 20.969], [5.531, 9.632, 20.049], [1.119, 4.569, 19.244], [9.608, 5.62, 19.585], [6.705, 4.338, 18.211], [2.76, 7.61, 17.981], [2.92, 7.784, 23.067], [7.314, 6.943, 20.746], [1.132, 4.434, 21.628], [5.394, 2.688, 21.78], [7.854, 1.021, 22.959], [0.462, 6.43, 21.61], [3.027, 9.807, 19.266], [5.199, 2.402, 19.641], [7.002, 0.443, 19.377], [2.68, 4.437, 22.93], [3.481, 9.739, 23.516], [8.902, 3.719, 21.146], [4.962, 6.253, 19.699], [0.061, 2.632, 21.888], [3.37, 1.388, 19.0], [6.099, 8.17, 22.612], [6.948, 6.009, 23.308], [3.886, 4.341, 21.285], [6.414, 4.407, 21.404], [0.184, 10.242, 19.413], [8.814, 9.542, 22.921], [1.225, 8.379, 22.158], [2.652, 1.454, 15.702], [8.117, 9.407, 19.381], [9.825, 8.704, 15.822], [8.378, 3.916, 19.212], [8.075, 7.643, 22.482], [5.348, 8.438, 17.532], [9.222, 2.691, 23.44], [3.814, 10.424, 14.878], [1.549, 2.767, 23.493], [1.65, 6.193, 23.372], [1.204, 0.775, 21.952], [1.204, 8.956, 16.097], [4.314, 8.195, 19.258], [0.922, 2.532, 16.415], [1.669, 6.286, 20.034], [10.311, 9.871, 21.359], [3.953, 7.811, 21.409], [1.714, 0.666, 17.631], [4.719, 4.402, 19.014], [6.237, 0.078, 23.698], [0.272, 4.351, 16.044], [4.149, 5.254, 17.222], [0.584, 2.526, 19.797], [1.3, 5.448, 17.425], [1.385, 9.165, 18.095], [10.387, 1.593, 18.066], [9.917, 3.732, 17.919], [7.986, 4.335, 22.806], [1.94, 5.222, 15.063], [6.517, 0.96, 21.394], [10.056, 8.044, 17.794], [7.375, 7.277, 11.778], [6.747, 2.774, 23.289], [9.378, 6.067, 22.818], [3.903, 0.962, 21.445], [4.105, 6.049, 23.33], [8.63, 7.465, 19.176], [2.779, 1.158, 23.091], [9.128, 5.559, 15.918], [6.323, 8.816, 11.355], [8.414, 2.353, 15.954], [9.446, 0.091, 16.709], [7.014, 0.932, 14.438], [7.176, 5.18, 16.43], [8.288, 2.665, 14.235], [9.333, 6.04, 12.121], [4.005, 9.469, 13.453], [7.52, 9.02, 15.943], [5.377, 10.351, 12.467], [9.213, 7.395, 14.239], [4.021, 1.61, 17.249], [9.904, 3.976, 14.12], [8.867, 5.456, 14.032], [6.524, 0.618, 17.447], [7.396, 4.409, 14.361], [7.678, 0.499, 16.182], [9.166, 8.236, 12.566], [8.431, 1.893, 18.941], [2.843, 6.304, 16.663], [6.114, 6.752, 15.474], [5.082, 7.899, 13.298]]}, "structure_after_r2SCAN": {"cell_angstrom": [10.5, 10.5, 29.0], "elements": "O O O Si O O O Si Si Si O O O O Si O O O O O O O O O O Si Si O O O Si Si O Si O O Si O O O Si Si Si O Si O O Si O O O O O O O O Si O Si O O Si Si O Si O Si Si O Si O O O Hf O O Hf O O Hf O O O Hf O O Hf Hf Hf O O Hf Hf O O O Hf Hf O O O O O O O Hf O Hf Hf Hf O O O O O O O Hf O O Hf O O Hf O Hf O O O Hf Hf O Hf O O O O O O O O Hf Hf O Mg O O O Mg Ti O Ti O O O O O Ti O O Ti Ti O Ti O O", "tags": "1001110110101101100000101001101011100010000010100111001000101100001101112212211111121222211122112122221221111212122211112211211111112121122221211111111111111111111111", "positions_angstrom": [[7.615, 6.974, 17.434], [8.244, 7.063, 5.302], [1.873, 1.411, 7.121], [2.221, 4.404, 10.901], [2.209, 4.528, 12.509], [2.192, 5.913, 10.239], [1.326, 9.439, 7.39], [8.002, 5.888, 11.184], [10.122, 2.939, 9.686], [7.905, 9.722, 8.597], [7.01, 1.961, 12.221], [9.821, 8.393, 6.58], [6.962, 9.695, 9.856], [2.6, 9.163, 12.33], [4.308, 3.884, 6.51], [0.758, 0.432, 11.668], [6.096, 2.932, 9.898], [9.495, 9.501, 8.927], [7.973, 9.884, 5.386], [5.726, 4.216, 5.787], [7.394, 2.097, 5.654], [3.8, 10.243, 7.615], [1.466, 0.964, 14.147], [7.485, 3.846, 7.703], [7.597, 5.94, 9.595], [7.238, 3.66, 6.09], [0.405, 1.994, 6.87], [1.066, 3.318, 10.391], [7.508, 4.37, 11.574], [1.698, 5.361, 7.857], [4.911, 6.819, 14.3], [2.68, 9.256, 8.238], [3.726, 3.86, 10.618], [1.436, 9.512, 11.245], [8.805, 2.299, 10.452], [7.784, 0.582, 7.716], [1.443, 4.853, 6.326], [3.001, 4.612, 5.816], [9.508, 1.644, 13.261], [8.394, 4.509, 5.312], [8.338, 4.94, 8.561], [3.43, 1.327, 7.51], [1.965, 6.646, 8.796], [0.536, 7.417, 8.853], [6.862, 0.461, 12.861], [4.382, 4.26, 8.114], [9.548, 4.422, 9.465], [0.031, 8.687, 7.983], [7.431, 8.528, 7.558], [2.207, 9.569, 9.803], [3.398, 3.024, 14.458], [4.481, 5.352, 13.762], [0.649, 3.451, 6.233], [0.347, 5.81, 5.523], [7.832, 9.726, 12.48], [4.195, 2.248, 6.423], [9.213, 5.822, 5.838], [9.158, 5.789, 7.465], [7.351, 2.878, 10.929], [9.852, 1.128, 5.99], [3.688, 7.407, 15.164], [0.245, 0.602, 13.223], [8.248, 0.815, 6.162], [3.086, 7.684, 8.177], [8.273, 8.459, 6.143], [10.147, 2.132, 8.266], [3.077, 4.482, 13.882], [4.568, 3.251, 9.404], [3.798, 1.894, 8.983], [6.695, 7.944, 16.51], [0.173, 8.464, 11.436], [10.09, 9.668, 13.749], [9.409, 1.08, 21.292], [5.486, 9.917, 21.993], [3.038, 3.506, 18.816], [4.212, 2.774, 23.19], [5.685, 6.238, 21.68], [9.82, 7.954, 20.826], [5.732, 9.628, 19.922], [1.307, 4.581, 19.134], [9.788, 5.631, 19.453], [6.892, 4.369, 18.093], [2.93, 7.628, 17.858], [3.105, 7.8, 22.937], [7.5, 6.958, 20.614], [1.317, 4.45, 21.497], [5.579, 2.704, 21.65], [8.039, 1.038, 22.828], [0.648, 6.447, 21.48], [3.237, 9.842, 19.099], [5.39, 2.417, 19.506], [7.2, 0.447, 19.276], [2.865, 4.453, 22.8], [3.666, 9.755, 23.385], [9.088, 3.729, 21.016], [5.152, 6.272, 19.558], [0.247, 2.648, 21.757], [3.574, 1.43, 18.826], [6.284, 8.186, 22.482], [7.134, 6.025, 23.178], [4.071, 4.358, 21.155], [6.6, 4.423, 21.273], [0.38, 10.268, 19.278], [8.999, 9.559, 22.791], [1.411, 8.395, 22.027], [2.778, 1.483, 15.577], [8.318, 9.418, 19.258], [9.967, 8.758, 15.725], [8.557, 3.924, 19.09], [8.26, 7.659, 22.352], [5.486, 8.464, 17.384], [9.408, 2.707, 23.31], [3.892, 10.389, 14.85], [1.734, 2.783, 23.362], [1.836, 6.209, 23.241], [1.389, 0.792, 21.822], [1.352, 9.027, 15.962], [4.495, 8.216, 19.129], [1.051, 2.541, 16.278], [1.865, 6.304, 19.913], [10.496, 9.888, 21.229], [4.139, 7.828, 21.279], [1.902, 0.7, 17.498], [4.912, 4.425, 18.879], [6.423, 0.094, 23.568], [0.421, 4.372, 15.944], [4.332, 5.272, 17.086], [0.762, 2.551, 19.674], [1.479, 5.456, 17.322], [1.574, 9.189, 17.953], [10.561, 1.601, 17.95], [10.083, 3.742, 17.793], [8.171, 4.351, 22.676], [2.099, 5.229, 14.982], [6.702, 0.976, 21.264], [10.236, 8.082, 17.676], [7.426, 7.279, 11.779], [6.933, 2.79, 23.158], [9.564, 6.084, 22.688], [4.089, 0.978, 21.314], [4.29, 6.066, 23.199], [8.809, 7.469, 19.044], [2.964, 1.174, 22.961], [9.301, 5.603, 15.841], [6.324, 8.795, 11.386], [8.484, 2.404, 15.874], [9.591, 0.148, 16.597], [7.06, 0.974, 14.396], [7.312, 5.231, 16.319], [8.346, 2.712, 14.158], [9.398, 6.046, 12.052], [4.025, 9.47, 13.402], [7.668, 9.071, 15.821], [5.384, 10.397, 12.444], [9.355, 7.426, 14.164], [4.186, 1.724, 17.073], [10.029, 4.001, 14.031], [9.015, 5.488, 13.958], [6.648, 0.61, 17.373], [7.519, 4.477, 14.299], [7.804, 0.541, 16.103], [9.211, 8.281, 12.516], [8.607, 1.906, 18.824], [3.009, 6.314, 16.556], [6.252, 6.819, 15.314], [5.144, 7.924, 13.136]]}, "run_times": ["melt and quench of 2 cells with the learned potential PET-MAD, 64 runs (166 atoms): 2,293 to 5,733 s each on 4 vCPUs (AMD EPYC, Intel Xeon).", "r²SCAN relaxation, 127 runs (166 atoms): 90 to 1,188 s each on 16 vCPUs (AMD EPYC, Intel Xeon).", "HSE06 single point, 4 runs (166 atoms): 429 to 590 s each on 16 vCPUs (AMD EPYC)."]}